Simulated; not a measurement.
{"formula": "CaEu2V2O8", "space_group": "R-3m", "property": "refractive index and optical absorption", "method": {"name": "r²SCAN by independent particles, moved to HSE06's gap, without excitons, local fields, phonons or spin–orbit coupling", "program": "dft", "known_error": "We have no test on magnets, and in our tests on 54 other crystals with direct gaps over 1.2 eV, it missed the refractive index measured below the gap by 3% on average."}, "notes": ["The onsets share the error of HSE06's gap. In our tests on three rock-salt chalcogenides of divalent europium, HSE06's gap was 1 to 1.5 eV narrower than the measured one, and we have no test on its other compounds.", "Coordinates of k are in the reciprocal axes of the conventional cell.", "The remaining notes are on the crystal's structure and ground state.", "r²SCAN can make the volume of a compound of divalent Eu 5% too small.", "r²SCAN puts europium's filled 4f states too high, so the real gap may be much wider than r²SCAN's.", "r²SCAN can choose the wrong magnetic order, or give one to a crystal that really has none."], "caution": "Some of these results are doubtful; see the notes after them.", "structure": {"cell": {"a": 5.568, "c": 19.494}, "sites": [["Ca", "3a", 0, 0, 0], ["Eu", "6c", 0, 0, 0.1991], ["V", "6c", 0, 0, 0.4039], ["O", "6c", 0, 0, 0.3175], ["O", "18h", 0.1643, 0.8357, 0.0997]], "relaxed_in": "r²SCAN", "starting_structure": "a calculated one from the Open Quantum Materials Database"}, "values": {"refractive_index_at_long_wavelengths": 2.48, "electronic_permittivity": 6.17, "refractive_index_at_589_nm": 2.62, "refractive_index_at_589_nm_by_polarisation": {"across c": 2.3, "along c": 3.19}, "birefringence_at_long_wavelengths": 0.419, "birefringence_at_589_nm": 0.894, "abbe_number": null, "onset_of_direct_absorption_at_1_per_μm_eV": 1.66, "onset_above_band_gap_eV": 0.06, "onset_of_direct_absorption_at_10_per_μm_eV": 1.75, "direct_absorption_at_589_nm_per_μm": 45, "efficiency_of_an_ideal_solar_cell_0.5_μm_thick_by_direct_absorption_percent": 25.3}, "ground_state": {"method": "r²SCAN", "program": "dft", "energy_above_hull_meV_per_atom": 26, "magnetic_order": "ferromagnetic"}, "notes_on_the_results": {"notes": ["Every transition is moved up by 1.29 eV, which makes the least direct gap 1.66 eV, as in HSE06. The band gap in HSE06 is 1.61 eV, and without phonons nothing is absorbed between the two.", "The transition across r²SCAN's least direct gap, at the zone-boundary point k = (0.5, 0, 0.5), is weak: its Kane energy 2|p|²/m is 0.02 eV, as a mean over polarisations (0.00 across c and 0.06 along c). That is summed over the 4 transitions within about 0.03 eV of the lowest. No transition at that point up to 3.0 eV higher has a mean Kane energy of 1 eV. But absorption is strong just above that gap, so the transition across the least direct gap doesn't describe the edge.", "The polarisations' onsets lie close together: their spread, from where one reaches 1 per μm to where all do, is 0.02 eV.", "Up to 9 eV, the mean ε₂, smoothed by 0.1 eV, has 5 peaks, of which the lowest in energy and the most prominent are 11 at 2.1 eV, 2.1 at 3.3 eV, 5.0 at 6.1 eV and 5.5 at 7.6 eV.", "Light of 589 nm lies above the direct gap, so the index there is the real part of a complex one, which we haven't tested and which can change fast with the wavelength. The mean index doesn't rise from 656 nm to 486, where it is 3.39 and 0.98, so it has no Abbe number.", "Sunlight (AM1.5G) offers 25.3 mA/cm² above the band gap of 1.61 eV, of which a film 500 nm thick on a mirror, with no reflection at its front, absorbs 21.1 by direct transitions. With only the radiative loss of a perfect absorber with that gap, a film's efficiency would be 25.3%. That is as uncertain as the absorption near the edge.", "The shift exceeds the gap that it corrects, so the strength of the absorption near the edge is uncertain. Where that absorption is strong, the index is uncertain too, even at long wavelengths. In a magnet one shift for all transitions is crude, and those within an ion's own shell, which colour many such crystals, are missing. r²SCAN misplaces the f levels of Eu, so the transitions from or to them are unreliable."]}, "run_times": {"this_property": ["HSE06 single point with band energies (13 atoms, 50 k-points, bands at 4 k-points, spin-polarised): 65 s on 16 vCPUs (Intel Xeon).", "r²SCAN single point with independent-particle optics (13 atoms, 242 k-points, 121-point k-mesh for the optics, 144 bands, k·p interpolation between the k-points, spin-polarised): 2.6 min on 4 vCPUs (Intel Xeon).", "r²SCAN single point with independent-particle optics (13 atoms, 242 k-points, 1 k-point for the optics, 55 empty bands, spin-polarised): 2.1 min on 4 vCPUs (Intel Xeon).", "Together these used 36 vCPU-minutes."]}}